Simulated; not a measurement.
{"formula": "CaCrO(AsO4)", "space_group": "P2_12_12_1", "property": "magnetic ground state among collinear orders", "method": {"name": "r²SCAN+U (U = 1 eV on Cr)", "program": "dft", "known_error": "On oxides and halides with a U in our tests, it told rightly whether a magnet has a net moment or is an antiferromagnet in 158 of 184, missed measured ordered moments by 0.3 μB on average, and gave an order to 10 of 11 that really have none. Its competing phases and elements may have used any of our builds. Put on one zero, their energies agreed within 0.13 meV per atom in nine of ten, but about one magnetic run in fifty ended in another state."}, "notes": ["The moments are spins alone, and a site's is that within a sphere whose radius is about 0.4 of its atom's shortest bond.", "A label such as O1 counts that element's sites, in the structure's order.", "In our tests on oxides, the gap in r²SCAN with a U missed measured ones by 0.5 eV on average, and was about as often too wide as too narrow."], "caution": "Some of these results are doubtful; see the notes after them.", "structure": {"cell": {"a": 5.898, "b": 7.33, "c": 8.861}, "sites": [["Ca", "4a", 0.0201, 0.2214, 0.164], ["Cr", "4a", 0.2473, 0.2543, 0.5039], ["As", "4a", 0.0151, 0.5723, 0.7174], ["O", "4a", 0.0032, 0.1241, 0.4058], ["O", "4a", 0.0066, 0.8833, 0.8956], ["O", "4a", 0.0752, 0.7384, 0.5936], ["O", "4a", 0.2387, 0.0946, 0.6943], ["O", "4a", 0.2473, 0.5594, 0.8307]], "relaxed_in": "r²SCAN+U (U = 1 eV on Cr)", "starting_structure": "a calculated one from the Materials Project"}, "values": {"magnetic_order": "antiferromagnetic", "kind_of_order_is_decided_in_this_method": true, "net_moment_μB_per_formula_unit": 0.0, "site_moments_μB": {"Cr": [2.36, -2.36], "O1": [0.06, -0.06, 0.0]}, "list_of_orders": [{"order": "the ground state's order (spins opposed in half of the Cr–Cr pairs at 2.96 Å, none at 5.70 Å and half at 6.39 Å)", "energy_meV_per_magnetic_atom": -0.4}, {"order": "spins opposed in half of the Cr–Cr pairs at 2.96 Å, all at 5.70 Å and half at 6.39 Å", "energy_meV_per_magnetic_atom": -0.1}, {"order": "spins opposed in half of the Cr–Cr pairs at 2.96 Å, half at 5.70 Å and all at 6.39 Å", "energy_meV_per_magnetic_atom": 0.0}, {"order": "parallel spins", "energy_meV_per_magnetic_atom": 0}, {"order": "spins opposed in all of the Cr–Cr pairs at 2.96 Å, none at 5.70 Å and all at 6.39 Å", "energy_meV_per_magnetic_atom": 2.2}]}, "ground_state": {"method": "r²SCAN+U", "program": "dft", "energy_above_hull_meV_per_atom": 68}, "notes_on_the_results": {"notes": ["By their coarse meshes of k-points, the list's energies can be several meV off.", "The crystal's relaxation moved far from the starting structure.", "Spins are opposed in half of the Cr–Cr pairs at 2.95 Å. The spins form (100) layers 2.9 Å apart, two up and two down.", "This is the lowest state found from 18 collinear starts. The list's distances and energies, per Cr, are from rougher runs with fewer k-points, on the structure relaxed from parallel spins. With the two compared states relaxed and with the full k-points, this state lies 1.9 meV per Cr below parallel spins. The list leaves out further states, from +0.1 up.", "In its magnetic order, a distortion shifts atoms by up to 0.02 Å, which is averaged out in the structure that is given."]}}